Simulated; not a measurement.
{"formula": "Mg6RhGa2", "space_group": "P-62m", "property": "relaxed structure and formation energy", "method": {"name": "r²SCAN", "program": "dft", "known_error": "On alloys and other crystals with few anions or none in our tests, it missed measured formation enthalpies by 0.05 eV per atom and volumes by 1.5% on average. Its competing phases and elements may have used any of our builds. Put on one zero, their energies agreed within 0.13 meV per atom in nine of ten, but about one magnetic run in fifty ended in another state."}, "notes": ["The hull is built from a list of measured and predicted phases of these elements, in the same method. Most of those were relaxed by a learned potential and then loosely by DFT, which in a few left the potential's cell as it was.", "In our tests the cohesive energies of 22 transition metals missed by 0.4 eV per atom on average, and a compound carries its elements' errors in proportion.", "The states at the Fermi level are averaged over about 0.1 eV.", "A label such as Mg1 counts that element's sites, in the structure's order.", "The formation energy is relative to hcp Mg, fcc Rh and α-Ga.", "Our list of phases has no other structure of this formula, so none was compared."], "values": {"formation_energy_eV_per_atom": -0.262, "energy_above_hull_meV_per_atom": 34, "cohesive_energy_eV_per_atom": 2.64, "band_gap_eV": 0.0, "states_at_fermi_level_per_eV_per_atom": 0.26, "unenhanced_sommerfeld_coefficient_mJ_per_K2_per_mol_of_atoms": 0.61, "density_g_per_cm3": 3.82, "volume_Å3_per_atom": 18.74, "magnetic_order": "none", "dimensions_of_bonding": 3, "is_polar": false, "nearest_neighbours_Å": {"Mg–Rh": 2.64, "Mg–Ga": 2.89}, "neighbours": {"Mg1": "1 Rh at 2.90 Å, 4 Ga at 2.94 Å and 8 Mg (4 at 3.04, 2 at 3.18 and 2 at 3.24 Å)", "Mg2": "2 Rh at 2.64 Å, 2 Ga at 2.89 Å and 8 Mg (4 at 3.04, 2 at 3.18 and 2 at 3.24 Å)", "Rh": "9 Mg (6 at 2.64 and 3 at 2.90 Å)", "Ga": "9 Mg (3 at 2.89 and 6 at 2.94 Å) and 2 Ga at 3.18 Å"}, "shortest_distances_of_other_pairs_Å": {"Rh–Rh": 3.18}, "lowest_mixture_of_other_formulas": [{"formula": "Mg3RhGa", "space_group": "Cmcm", "share_of_atoms": 0.556, "formation_energy_eV_per_atom": -0.434, "structure_is_by_analogy": true}, {"formula": "Mg5Ga2", "space_group": "Ibam", "share_of_atoms": 0.389, "formation_energy_eV_per_atom": -0.142, "structure_is_from": "the Materials Project"}, {"formula": "Mg", "share_of_atoms": 0.056}], "energy_above_that_mixture_meV_per_atom": 34}, "structure": {"cell": {"a": 7.824, "c": 3.182}, "sites": [["Mg", "3f", 0.3707, 0, 0], ["Mg", "3g", 0.7311, 0, 0.5], ["Rh", "1a", 0, 0, 0], ["Ga", "2d", "1/3", "2/3", 0.5]], "relaxed_in": "r²SCAN", "before_relaxation": {"source": "a guess, made by putting other elements into a known structure and scaling its cell", "space_group": "P-62m", "cell": {"a": 7.911, "c": 3.195}, "sites": [["Mg", "3f", 0.3503, 0, 0], ["Mg", "3g", 0.7418, 0, 0.5], ["Rh", "1a", 0, 0, 0], ["Ga", "2d", "1/3", "2/3", 0.5]]}}, "notes_on_the_results": {"notes": ["DFT reaches this structure both by itself and after a learned potential has taken the relaxation's first steps. No distortion of lower symmetry was looked for, except any that an order of spins or orbitals brings, so the crystal may be unstable against one.", "No lower state came from starting with parallel or opposed spins."]}, "run_times": {"relaxation_and_ground_state": ["The learned potential PET-MAD, first guess at the structure, which DFT may not use (9 atoms): 14 s on 4 vCPUs (AMD EPYC).", "r²SCAN single point, 9 runs (9 atoms): from 7 s (275 k-points, light settings) to 16 s (784 k-points) on 4 vCPUs (AMD EPYC), summing to 1.8 min.", "r²SCAN single point, 3 runs (18 atoms, spin-polarised, light settings): from 12 s (150 k-points) to 27 s (198 k-points) on 16 vCPUs (AMD EPYC), summing to 53 s.", "r²SCAN relaxation, 2 runs (9 atoms): 17 s (144 k-points, 6 steps) and 26 s (300 k-points, 7 steps) on 4 vCPUs (AMD EPYC).", "r²SCAN relaxation (9 atoms, 784 k-points, 5 steps): 14 s on 16 vCPUs (AMD EPYC).", "r²SCAN single point with band energies (9 atoms, 300 k-points, bands at 152 k-points): 10 s on 16 vCPUs (AMD EPYC).", "Together these used 32 vCPU-minutes."]}}